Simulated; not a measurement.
{"formula": "Sc4AgAl12", "space_group": "Im-3m", "property": "orbital make-up of the electronic states", "method": {"name": "r²SCAN, with Löwdin's projections of the states", "program": "our DFT code", "known_error": "In our tests on 61 crystals, our DFT code and VASP agreed within 0.05 eV on a centre and 1 point on a share nine times in ten, but another choice of orbitals often changes a share by 10 to 60% of itself, and typically moves a centre by 0.1 eV, or by 0.3 for an early metal's d and 0.7 for a metal's p."}, "notes": ["Our DFT code projects the states on free atoms' orbitals, made orthogonal by Löwdin's method, and our own script averages over energy, so counts and shares are approximate.", "A shell's centre is the mean energy of the middle 80% of its filled states, over all its element's atoms, and its marks are the means around their 10% and 90% points. Its count includes its share of the bonds, so a formally empty shell has one too.", "Energies are from the Fermi level, and states are counted down to −12 eV, or −17 for Sc 3d and Al 3p. A shell may have gaps between its marks, so its centre is a mean and needn't be a level. Weight in a distant band can pull a mark far out, and the centre too.", "Densities of states are of both spins, and are converged to about 5%, except beside narrow peaks and in dips. Those at the Fermi level are averaged over about 0.1 eV, so beside a steep edge they take in its tail.", "The rest of the states lies in shells that aren't named, such as most elements' outer s, or in no orbital, as between the atoms. Most metals' empty p shells aren't projected on, so their neighbours' counts and shares take in part of that weight.", "The d shell of Sc is wide enough to take in part of the neighbours' states, so its weight in the filled states and at the Fermi level can be too high."], "structure": {"cell": {"a": 8.422}, "sites": [["Sc", "8c", 0.25, 0.25, 0.25], ["Ag", "2a", 0, 0, 0], ["Al", "12d", 0.25, 0, 0.5], ["Al", "12e", 0.2989, 0, 0]], "relaxed_in": "r²SCAN", "starting_structure": "a calculated one from the Alexandria database"}, "values": {"filled_shells": {"Sc 3d": {"electrons_per_atom": 2.1, "centre_eV": -2.05, "lower_mark_eV": -5.3, "upper_mark_eV": -0.4}, "Ag 4d": {"electrons_per_atom": 9.7, "centre_eV": -6.92, "lower_mark_eV": -7.4, "upper_mark_eV": -5.9}, "Al 3p": {"electrons_per_atom": 2.3, "centre_eV": -3.75, "lower_mark_eV": -7.9, "upper_mark_eV": -1.1}}, "states_at_the_fermi_level_per_eV_per_atom": 0.34, "mean_states_per_eV_per_atom_in_ranges_from_the_fermi_level": {"−1.5 to 0 eV": 0.35, "−0.3 to 0 eV": 0.3, "0 to 0.3 eV": 0.41, "0 to 1.5 eV": 0.49}, "shares_at_the_fermi_level_percent": {"Sc 3d": 44, "Al 3p": 37, "Ag 4d": 1, "the rest": 18}, "states_at_the_fermi_level_per_eV_per_atom_of_its_element": {"Sc 3d": 0.64, "Ag 4d": 0.054, "Al 3p": 0.18}}, "ground_state": {"method": "r²SCAN", "program": "our DFT code", "energy_above_hull_meV_per_atom": 73, "magnetic_order": "none"}, "notes_on_the_results": {"notes": ["Within 1.5 eV of the Fermi level the density of states, per eV and atom and averaged over about 0.1 eV, is highest (0.90) at +1.45 eV. Within 1.5 eV of the Fermi level it is lowest (0.23) at −0.60 eV."]}, "run_times": {"this_property": ["Our DFT code, r²SCAN single point with density of states (17 atoms, 6×6×6 k-mesh, 11×11×11 k-mesh for the density of states): 11 s on 16 vCPUs (AMD EPYC)."]}}